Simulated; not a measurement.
{"fragment": "Rh(CH2CHCH2)", "formula": "RhC3H5", "face": "RhAl(110)", "about": "Part of a network of reactions for the thermal atomic layer deposition of RhAl on itself. The slab was cut from the crystal at rev-vdW-DF2's lattice (a = 2.990 Å), and is 6.4 Å thick, with its lowest 50% of atoms held and Al and Rh outermost. In rev-vdW-DF2 it had the lowest surface energy of 8 endings of 5 low-index faces that aren't polar, each in its smallest cell, at chemical potentials midway between those of the film's equilibria with its two neighbouring solids. In rev-vdW-DF2's tests of this slab with Cl, CO and an adatom, a finer k-mesh than the energies' moved an energy of adsorption by up to 0.04 eV (2.3%), a wider cell (where the site was the same) by 0.009 eV (0.5%), and more held layers by 0.06 eV (3.7%), where the percentages are of those energies' mean size.", "method": "Plane-wave PAW DFT. rev-vdW-DF2 made the structures and vibrations, from starts that learned potentials proposed, and r²SCAN+rVV10, optB88-vdW and RPBE are single points on those structures. optB88-vdW is close kin to rev-vdW-DF2, so their agreement shows little, and RPBE has no dispersion, so it binds large fragments too weakly. A star marks what is adsorbed. Each fragment is alone in its cell on a clean face, where a film that grows is crowded and rough. Energies are electronic, with no zero-point energy unless they say so. The slab is Al32Rh32, with its lowest 32 atoms held, in a cell of 1.01 nm² by 25 Å, with a dipole correction. Its k-mesh is 2×2 shifted for structures and 3×3 for energies, which are extrapolated from a Gaussian smearing of 0.2 eV. Each energy had a search for lower electronic states. rev-vdW-DF2's also tested for a magnet, and the other methods have spin only where it found one. Free molecules and solids were relaxed in rev-vdW-DF2 too, in cells and meshes of their own, and each method has one cutoff for them and the slab. Atoms count as bonded within 1.22 times the sum of their covalent radii plus 0.1 Å, and hollows of different stacking aren't told apart. Wavenumbers are with the slab held still, so by the reduced mass the stretch of a bond to one of its atoms is too low, by up to about half where that atom is much the lighter.", "search": "The learned potential PET-MAD relaxed 112 starts, which were made by docking it at random sites. It then tried 64 changes to the lowest. Another learned potential relaxed 144 more starts. DFT relaxed 5 of the proposed structures.", "known_errors": ["Against 9 binding energies of H, O and small molecules on Ru, Rh and Ir, derived from measurements, the mean absolute error was 0.33 eV (29% of the mean size) in rev-vdW-DF2, 0.49 (43%) in r²SCAN+rVV10, 0.33 (29%) in optB88-vdW and 0.29 (25%) in RPBE. In rev-vdW-DF2, all of them were too strong. RPBE's error is mostly that of NH₃ and two alkanes, which it binds too weakly or not at all. In rev-vdW-DF2, 7 differences between them of over 0.2 eV (0.61 on average) were 25% off, and 100% had the right sign. So rev-vdW-DF2 missed our pass mark (0.2 eV and 25%, with differences under 50% off and 85% right in sign). Trends between faces are barely tested. No measured case had a halogen, a precursor or a large ligand, or was on Mo or a compound.", "In all 26 whole reactions that were checked against tabulated enthalpies (of metal halides, carbonyls and RuO₄), all four methods put the way from the gaseous precursor to the film too far uphill, by a mean 1.6 to 1.9 eV a molecule (47% to 57% of the mean size). Their spread doesn't show this error, and how it's shared among the steps is unknown.", "A random 75 early fragments were searched again, about three times as hard and from another seed. In rev-vdW-DF2 that found a state over 0.1 eV lower (3% of a mean formation energy) in 6 of them, by at most 0.8 eV. The larger ones among them had had about 50 to 65 starts on PET-MAD, where later ones have 112."], "formation_energy_eV": {"reaction": "Rh(solid) + 3 CH4(g) → Rh(CH2CHCH2)* + 3.5 H2(g)", "rev-vdW-DF2": 2.93, "r²SCAN+rVV10": 3.15, "optB88-vdW": 2.84, "RPBE": 3.54, "range": "0.70 eV, 22% of their mean size (0.31 eV without RPBE)", "signs": "agree"}, "in_rev-vdW-DF2": {"bonded": "Rh to 2 Al and 1 Rh", "bonds_to_the_slab_Å": {"Rh1–Al(s)": [2.43, 2.44], "Rh1–Rh(s)": [2.6]}, "own_bonds_Å": {"Rh1–C2": 2.18, "C2–H3": 1.09, "C2–H4": 1.09, "Rh1–C5": 2.12, "C2–C5": 1.42, "C5–H6": 1.09, "Rh1–C7": 2.18, "C5–C7": 1.42, "C7–H8": 1.09, "C7–H9": 1.09}, "bader_charge_e": -0.65, "bader_charges_e": {"Rh1": -0.6, "C2": -0.1, "H3": 0.05, "H4": 0.04, "C5": -0.06, "H6": 0.04, "C7": -0.1, "H8": 0.04, "H9": 0.05}, "work_function_eV": {"clean": 5.05, "with_it": 4.4}, "d_band_centre_of_the_bonded_atoms_when_clean_eV": -1.61, "largest_move_of_a_slab_atom_Å": 0.11, "wavenumbers_cm-1": "59 62 98 131 133 150 343 345 385 507 726 729 896 906 916 929 1001 1184 1206 1373 1449 1469 3015 3017 3049 3104 3105", "poses_and_their_eV_above_it_on_the_structures_mesh": [["Rh to 2 Al and 1 Rh", 0.0], ["Rh to 2 Al and 2 Rh", 0.01], ["Rh to 2 Al and 2 Rh; C to 1 Rh", 0.14], ["Rh to 2 Al and 2 Rh; C to 1 Rh", 0.21]], "structure_Å": "Rh1 0.00 0.00 1.77; C2 -0.32 1.67 3.13; H3 -1.08 2.31 2.69; H4 0.59 2.19 3.46; C5 -0.67 0.44 3.73; H6 -0.02 -0.02 4.49; C7 -1.69 -0.32 3.11; H8 -1.86 -1.35 3.41; H9 -2.56 0.19 2.66; Al(s) 0.57 1.55 -0.03; Al(s) -1.26 -1.04 -0.03; Rh(s) 1.43 -1.00 -0.15"}, "run_times": ["a search for a fragment's poses with the learned potential PET-MAD (73 atoms): 451 s on 16 vCPUs (AMD EPYC).", "relaxations with a learned potential, and not DFT (73 atoms): 19 s on one shared H100.", "rev-vdW-DF2 relaxation of a slab, 6 runs (64 to 73 atoms): 21 to 374 s each on 16 vCPUs (AMD EPYC, Intel Xeon).", "rev-vdW-DF2 single point on a slab, with a search for lower electronic states, 4 runs (64 to 73 atoms): 12 to 516 s each on 16 vCPUs (AMD EPYC, Intel Xeon).", "r²SCAN+rVV10 single point on a slab, with a search for lower electronic states, 2 runs (64 to 73 atoms): 72 to 131 s each on 16 vCPUs (AMD EPYC, Intel Xeon).", "optB88-vdW single point on a slab, with a search for lower electronic states, 2 runs (64 to 73 atoms): 21 to 34 s each on 16 vCPUs (AMD EPYC).", "RPBE single point on a slab, with a search for lower electronic states, 2 runs (64 to 73 atoms): 18 to 23 s each on 16 vCPUs (AMD EPYC).", "rev-vdW-DF2 force constants of an adsorbate by finite differences in the DFT code, 2 runs (73 atoms): 223 to 453 s each on 16 vCPUs (AMD EPYC, Intel Xeon)."]}